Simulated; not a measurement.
{"formula": "LaNi2GaSn", "space_group": "P4/nmm", "property": "orbital make-up of the electronic states", "method": {"name": "r²SCAN, with Löwdin's projections of the states", "program": "our DFT code", "known_error": "In our tests on 61 crystals, our DFT code and VASP agreed within 0.05 eV on a centre and 1 point on a share nine times in ten, but another choice of orbitals often changes a share by 10 to 60% of itself, and typically moves a centre by 0.1 eV, or by 0.3 for an early metal's d and 0.7 for a metal's p."}, "notes": ["Our DFT code projects the states on free atoms' orbitals, made orthogonal by Löwdin's method, and our own script averages over energy, so counts and shares are approximate.", "A shell's centre is the mean energy of the middle 80% of its filled states, over all its element's atoms, and its marks are the means around their 10% and 90% points. Its count includes its share of the bonds, so a formally empty shell has one too.", "Energies are from the Fermi level, and states are counted down to −12 eV, or −17 for La 5d, Ga 4s, Ga 4p, Sn 5s and Sn 5p. A shell may have gaps between its marks, so its centre is a mean and needn't be a level. Weight in a distant band can pull a mark far out, and the centre too.", "Densities of states are of both spins, and are converged to about 5%, except beside narrow peaks and in dips. Those at the Fermi level are averaged over about 0.1 eV, so beside a steep edge they take in its tail.", "The rest of the states lies in shells that aren't named, such as most elements' outer s, or in no orbital, as between the atoms. Most metals' empty p shells aren't projected on, so their neighbours' counts and shares take in part of that weight.", "The d shell of La is wide enough to take in part of the neighbours' states, so its weight in the filled states and at the Fermi level can be too high.", "The f shell of La is empty in the free atom, so its count is mixed in from other states, and its weight in the filled states and at the Fermi level depends much on the projection.", "These states are calculated without spin–orbit coupling, which would split Sn 5p."], "structure": {"origin_choice": 2, "cell": {"a": 4.377, "c": 9.883}, "sites": [["La", "2c", 0.25, 0.25, 0.2537], ["Ni", "2a", 0.75, 0.25, 0], ["Ni", "2c", 0.25, 0.25, 0.6101], ["Ga", "2b", 0.75, 0.25, 0.5], ["Sn", "2c", 0.25, 0.25, 0.8686]], "relaxed_in": "r²SCAN", "starting_structure": "a calculated one from the Open Quantum Materials Database"}, "values": {"filled_shells": {"La 5d": {"electrons_per_atom": 2.2, "centre_eV": -2.42, "lower_mark_eV": -7.0, "upper_mark_eV": -0.2}, "La 4f": {"electrons_per_atom": 0.2, "centre_eV": -1.62, "lower_mark_eV": -4.3, "upper_mark_eV": -0.2}, "Ni 3d": {"electrons_per_atom": 8.9, "centre_eV": -1.69, "lower_mark_eV": -2.7, "upper_mark_eV": -0.8}, "Ga 4s": {"electrons_per_atom": 1.2, "centre_eV": -6.35, "lower_mark_eV": -8.5, "upper_mark_eV": -2.7}, "Ga 4p": {"electrons_per_atom": 2.2, "centre_eV": -2.74, "lower_mark_eV": -7.5, "upper_mark_eV": -0.3}, "Sn 5s": {"electrons_per_atom": 1.4, "centre_eV": -7.75, "lower_mark_eV": -8.9, "upper_mark_eV": -4.4}, "Sn 5p": {"electrons_per_atom": 3.0, "centre_eV": -2.78, "lower_mark_eV": -4.9, "upper_mark_eV": -0.6}}, "states_at_the_fermi_level_per_eV_per_atom": 0.83, "mean_states_per_eV_per_atom_in_ranges_from_the_fermi_level": {"−1.5 to 0 eV": 1.28, "−0.3 to 0 eV": 0.92, "0 to 0.3 eV": 0.71, "0 to 1.5 eV": 0.45}, "shares_at_the_fermi_level_percent": {"Ni 3d": 37, "La 5d": 23, "Ga 4p": 16, "Sn 5p": 15, "La 4f": 2, "Sn 5s": 1, "Ga 4s": 1, "the rest": 6}, "states_at_the_fermi_level_per_eV_per_atom_of_its_element": {"La 5d": 0.96, "La 4f": 0.093, "Ni 3d": 0.77, "Ga 4s": 0.032, "Ga 4p": 0.65, "Sn 5s": 0.051, "Sn 5p": 0.61}}, "ground_state": {"method": "r²SCAN", "program": "our DFT code", "energy_above_hull_meV_per_atom": 25, "magnetic_order": "none"}, "notes_on_the_results": {"notes": ["Within 1.5 eV of the Fermi level the density of states, per eV and atom and averaged over about 0.1 eV, is highest (4.75) at the lower end of that range. Within 1.5 eV of the Fermi level it is lowest (0.31) at +1.15 eV."]}, "run_times": {"this_property": ["Our DFT code, r²SCAN single point with density of states (10 atoms, 256 k-points, 1,575-point k-mesh for the density of states): 38 s on 16 vCPUs (Intel Xeon)."]}}